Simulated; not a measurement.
{"material": "amorphous Si₁O₁.₇₁N₀.₁₉ on monolayer MoS₂", "family": "amorphous insulators on monolayer channels", "design": {"channel": "MoS2", "host": "Si", "guest": null, "share": 0.4, "nitrogen": 0.1}, "what": "one periodic stack of amorphous Si₁O₁.₇₁N₀.₁₉ and monolayer MoS₂, with two interfaces", "formula": "Mo12H8N8O80S24Si44", "method": "A stack is periodic, with one perfect trigonal prismatic sheet of 12 formula units between the two faces of a film of the insulator. The film was melted and quenched alone by the learned potential PET-MAD, with every mass set to 25 u, and four hydrogens on each face, which extra anions balance (two H₂O in an oxide). Restraints kept it within 21 Å, the anions apart, and each hydrogen on an anion near its face. That potential, with D3's dispersion, laid the sheet on the film and set the stack's height. Then r²SCAN+rVV10 relaxed its atoms for up to about eight steps at Γ, and r²SCAN at one other k-point lined up the sheet and the film's middle by the potentials at their atoms. The insulator's edges are medians over 6 cells of the glass alone, which PET-MAD quenched and r²SCAN relaxed. They are from PBE0 with 1/ε∞ of exact exchange, in one snapshot of PET-MAD's zero-point and 300 K vibrations. The sheet is cut from the 2H crystal, as r²SCAN+rVV10 relaxes that. Its edges are the free sheet's in HSE06, each moved as spin–orbit coupling moves r²SCAN's. The code is our DFT code, but for the crystal, the spin–orbit shifts and the glass's ε∞, which are VASP's.", "check_against_measurements": {"summary": "This method failed its check, against 20 barriers for holes by photoemission on MoS₂ and WS₂ of one or more layers. A change of insulator was 1.31 eV off (root mean square), where 0.5 was allowed and predicting no change gives 1.28. The values were 1.0 eV off, and the worst, one each of TiO₂ and ZnO, 2.5 eV. Three changes of channel on silica were 0.95 eV off, against 0.57. Six conduction edges by internal photoemission were from 0.4 eV too low to 1.4 eV too high. These figures are from before hydrogen was tethered to the anions in the melt. The channel's gap, which the barrier for electrons subtracts, is unchecked, as are the density, the permittivity and the bonds.", "properties": {}}, "caveats": ["The barriers rest on the dipoles of the film's faces, which the potential and the assumed amount of hydrogen set, and the standard errors leave that out. The potential feels no long-range field, and nothing keeps a film unpolarised. So a stack's barriers are for the film's middle, between faces whose own can differ by 2 eV. An insulator that is grown on a sheet may meet it quite differently, and its screening of the sheet's gap isn't included.", "A stack has a gap if r²SCAN gives it over 0.3 eV at its one k-point. The others are averaged in, and the mean is unsound if they are the majority.", "By our own rule, a cell is partly crystallised if its cations' strongest Bragg peak is over half a perfect crystal's. Glassy ones have 0.15 to 0.4 of it, and some lie between.", "The hybrid's gaps of these glasses can miss those of real films by about 2 eV either way. Silica's is 9.9 eV against a measured 8.9 (Afanas'ev and Stesmans, 2000).", "The quick quench leaves defects in some films, such as molecules of water, or silicon with under four anions."], "against_photoemission": "This very pair wasn't compared. In the check's SiO₂ on monolayer MoS₂, the insulator's conduction edge over the channel's valence edge is 1.41 eV above one group's measured value. In the check's SiO₂ on multilayer MoS₂, the insulator's conduction edge over the channel's valence edge is 0.97 eV above one group's measured value. Nitrogen moves the valence edge, and this design may miss by another amount.", "this_stack": {"electron_barrier_ev": 2.406, "hole_barrier_ev": 4.052, "r2scan_gap_at_one_k_point_ev": 1.122}, "mean_of_all_stacks": {"electron_barrier_ev": 3.28, "hole_barrier_ev": 3.178, "percent_with_a_gap": 87.5}, "partly_crystallised": false, "strongest_bragg_peak_of_the_cations": 0.237, "closest_pair_across_without_hydrogen": {"atoms": "S–O", "angstrom": 2.83}, "hydrogens_on_no_anion": 0, "oxygens_with_two_or_more_hydrogens": 0, "silicons_with_under_four_anions": 3, "quench_ps": 13.8, "structure_from_learned_potential": {"lattice_angstrom": [[11.0, 0.0, 0.0], [-5.5, 9.526, 0.0], [0.0, 0.0, 27.974]], "sites_fractional": [["Mo", 0.1535, 0.6593, 0.0501], ["S", 0.8206, 0.3262, 0.9947], ["S", 0.8204, 0.3273, 0.1057], ["Mo", 0.3197, 0.9926, 0.0502], ["S", 0.9875, 0.6601, 0.9946], ["S", 0.9874, 0.6599, 0.1056], ["Mo", 0.1536, 0.1593, 0.0507], ["S", 0.8212, 0.8274, 0.995], ["S", 0.8208, 0.8253, 0.106], ["Mo", 0.3197, 0.4919, 0.0498], ["S", 0.9853, 0.159, 0.9959], ["S", 0.9873, 0.1601, 0.1067], ["Mo", 0.4853, 0.8246, 0.0501], ["S", 0.1531, 0.4922, 0.9947], ["S", 0.1547, 0.4937, 0.1058], ["Mo", 0.4867, 0.3261, 0.0502], ["S", 0.1535, 0.9928, 0.9948], ["S", 0.1538, 0.9925, 0.106], ["Mo", 0.6535, 0.6592, 0.0501], ["S", 0.3205, 0.3258, 0.9947], ["S", 0.321, 0.3271, 0.1058], ["Mo", 0.8208, 0.9927, 0.051], ["S", 0.4867, 0.659, 0.9943], ["S", 0.4852, 0.6573, 0.1052], ["Mo", 0.6528, 0.1605, 0.0503], ["S", 0.3197, 0.8259, 0.9945], ["S", 0.3195, 0.8259, 0.1057], ["Mo", 0.8205, 0.4934, 0.05], ["S", 0.4862, 0.1595, 0.9947], ["S", 0.4857, 0.1597, 0.1057], ["Mo", 0.9877, 0.8265, 0.0503], ["S", 0.6533, 0.4928, 0.9945], ["S", 0.6536, 0.493, 0.1057], ["Mo", 0.9872, 0.3262, 0.0507], ["S", 0.654, 0.9929, 0.9953], ["S", 0.6524, 0.9935, 0.1055], ["O", 0.4437, 0.463, 0.7619], ["Si", 0.544, 0.866, 0.3383], ["O", 0.3411, 0.2184, 0.4636], ["O", 0.9552, 0.8406, 0.4283], ["O", 0.6902, 0.7166, 0.2679], ["Si", 0.7846, 0.7504, 0.4418], ["Si", 0.5646, 0.9906, 0.7823], ["O", 0.5635, 0.8887, 0.5321], ["O", 0.2753, 0.4668, 0.2714], ["O", 0.8731, 0.1881, 0.5084], ["O", 0.8446, 0.993, 0.2409], ["Si", 0.1281, 0.2328, 0.8529], ["O", 0.233, 0.5923, 0.4098], ["O", 0.4214, 0.207, 0.3767], ["N", 0.2968, 0.3117, 0.8386], ["Si", 0.5486, 0.3293, 0.3455], ["N", 0.7794, 0.0815, 0.6721], ["O", 0.5941, 0.052, 0.6047], ["Si", 0.3701, 0.8692, 0.6936], ["O", 0.4299, 0.5073, 0.4058], ["O", 0.3552, 0.9383, 0.5598], ["O", 0.0944, 0.7773, 0.6116], ["O", 0.103, 0.5166, 0.3242], ["Si", 0.5501, 0.5985, 0.3673], ["O", 0.1542, 0.3176, 0.3494], ["O", 0.9537, 0.4526, 0.4023], ["O", 0.7999, 0.2236, 0.3495], ["N", 0.4167, 0.8983, 0.3525], ["Si", 0.1329, 0.3957, 0.3029], ["O", 0.6067, 0.8075, 0.1982], ["O", 0.5494, 0.5837, 0.8416], ["Si", 0.9643, 0.6188, 0.6051], ["Si", 0.845, 0.9844, 0.7971], ["Si", 0.663, 0.4137, 0.6512], ["Si", 0.7998, 0.3341, 0.3883], ["O", 0.5342, 0.3887, 0.6143], ["O", 0.2357, 0.8134, 0.7297], ["Si", 0.0788, 0.0895, 0.7578], ["O", 0.1796, 0.0228, 0.7497], ["O", 0.0662, 0.3427, 0.8512], ["O", 0.9821, 0.0939, 0.5806], ["O", 0.014, 0.027, 0.6599], ["O", 0.2831, 0.5041, 0.6997], ["Si", 0.9592, 0.6427, 0.8178], ["Si", 0.273, 0.2927, 0.4956], ["O", 0.4316, 0.6638, 0.476], ["O", 0.1468, 0.2347, 0.727], ["O", 0.4618, 0.8539, 0.815], ["O", 0.0898, 0.7143, 0.3795], ["O", 0.6097, 0.1431, 0.5166], ["Si", 0.3893, 0.3883, 0.5997], ["O", 0.2979, 0.5542, 0.8135], ["O", 0.6774, 0.2708, 0.2108], ["Si", 0.7079, 0.6747, 0.8209], ["O", 0.0068, 0.27, 0.2714], ["O", 0.3864, 0.7503, 0.6634], ["Si", 0.5253, 0.0043, 0.5535], ["O", 0.0466, 0.5342, 0.6136], ["Si", 0.0805, 0.7994, 0.4266], ["O", 0.1925, 0.0305, 0.5919], ["N", 0.5543, 0.4834, 0.3281], ["O", 0.0457, 0.3351, 0.6637], ["Si", 0.0643, 0.154, 0.3655], ["O", 0.0717, 0.4127, 0.7585], ["N", 0.018, 0.0992, 0.8134], ["O", 0.6713, 0.2718, 0.6587], ["O", 0.6228, 0.4525, 0.7016], ["Si", 0.3315, 0.5439, 0.4384], ["N", 0.0488, 0.5706, 0.8287], ["Si", 0.4065, 0.6139, 0.6662], ["O", 0.1174, 0.1279, 0.2313], ["O", 0.5607, 0.1268, 0.8016], ["O", 0.5033, 0.703, 0.3443], ["Si", 0.3857, 0.9099, 0.4077], ["Si", 0.8807, 0.0248, 0.6871], ["O", 0.0337, 0.6803, 0.4692], ["O", 0.7665, 0.5082, 0.2719], ["O", 0.7496, 0.2012, 0.4318], ["Si", 0.0078, 0.2039, 0.5384], ["Si", 0.392, 0.4702, 0.8168], ["Si", 0.6417, 0.3548, 0.2498], ["O", 0.818, 0.405, 0.4902], ["O", 0.2404, 0.4029, 0.4676], ["O", 0.3367, 0.9552, 0.6528], ["Si", 0.0104, 0.3746, 0.6123], ["O", 0.2435, 0.2636, 0.6234], ["Si", 0.2456, 0.921, 0.6041], ["Si", 0.5794, 0.5532, 0.7294], ["O", 0.4919, 0.9076, 0.4474], ["Si", 0.9898, 0.1132, 0.264], ["O", 0.8192, 0.5476, 0.6362], ["O", 0.6864, 0.3799, 0.381], ["Si", 0.8829, 0.5774, 0.496], ["O", 0.9402, 0.1311, 0.4029], ["O", 0.55, 0.4311, 0.2331], ["N", 0.2578, 0.9467, 0.4269], ["O", 0.0125, 0.7691, 0.7799], ["O", 0.5087, 0.9572, 0.7263], ["O", 0.7065, 0.8329, 0.466], ["O", 0.9935, 0.0592, 0.3185], ["O", 0.6068, 0.9067, 0.2845], ["Si", 0.5553, 0.8241, 0.4799], ["Si", 0.7904, 0.1079, 0.3885], ["Si", 0.1109, 0.1055, 0.614], ["O", 0.1569, 0.1052, 0.3938], ["O", 0.3708, 0.3637, 0.5417], ["Si", 0.6893, 0.8571, 0.2482], ["Si", 0.1776, 0.8825, 0.7688], ["Si", 0.6419, 0.5536, 0.2743], ["O", 0.9067, 0.6085, 0.5514], ["O", 0.5659, 0.2569, 0.2971], ["O", 0.8459, 0.2715, 0.6], ["Si", 0.7226, 0.1644, 0.6378], ["O", 0.5542, 0.6513, 0.6912], ["O", 0.7766, 0.8419, 0.8298], ["Si", 0.7634, 0.2379, 0.4935], ["Si", 0.121, 0.4742, 0.8142], ["O", 0.7263, 0.0287, 0.7897], ["Si", 0.1001, 0.572, 0.3777], ["O", 0.6811, 0.9522, 0.3751], ["O", 0.1114, 0.1752, 0.5053], ["O", 0.8166, 0.6225, 0.8417], ["O", 0.0872, 0.3572, 0.5645], ["N", 0.903, 0.9732, 0.7405], ["O", 0.7086, 0.6548, 0.7634], ["O", 0.0951, 0.1574, 0.9058], ["O", 0.4002, 0.5371, 0.615], ["O", 0.2658, 0.9265, 0.818], ["Si", 0.2983, 0.1224, 0.416], ["Si", 0.1355, 0.372, 0.7137], ["O", 0.7716, 0.6231, 0.4759], ["O", 0.703, 0.6874, 0.3923], ["H", 0.1983, 0.2203, 0.228], ["H", 0.3009, 0.5517, 0.254], ["H", 0.6673, 0.1829, 0.2215], ["H", 0.6175, 0.8778, 0.1752], ["H", 0.4694, 0.1164, 0.8072], ["H", 0.4207, 0.7543, 0.8082], ["H", 0.1806, 0.1768, 0.9216], ["H", 0.3191, 0.8795, 0.8256]]}, "structure_after_r2scan": {"lattice_angstrom": [[11.0, 0.0, 0.0], [-5.5, 9.526, 0.0], [0.0, 0.0, 27.974]], "sites_fractional": [["Mo", 0.1277, 0.6455, 0.05], ["S", 0.7944, 0.3122, 0.9942], ["S", 0.7953, 0.3131, 0.1056], ["Mo", 0.2948, 0.9791, 0.0502], ["S", 0.9611, 0.6457, 0.9941], ["S", 0.9613, 0.6456, 0.1058], ["Mo", 0.1273, 0.1457, 0.0504], ["S", 0.7943, 0.8127, 0.9945], ["S", 0.795, 0.8113, 0.1061], ["Mo", 0.294, 0.4784, 0.0499], ["S", 0.9592, 0.1446, 0.9952], ["S", 0.9614, 0.1461, 0.1067], ["Mo", 0.4603, 0.8114, 0.0501], ["S", 0.1272, 0.4782, 0.994], ["S", 0.1279, 0.4791, 0.1059], ["Mo", 0.4612, 0.3125, 0.0506], ["S", 0.1281, 0.9794, 0.9945], ["S", 0.1278, 0.9788, 0.106], ["Mo", 0.6276, 0.6453, 0.0502], ["S", 0.2947, 0.3118, 0.9945], ["S", 0.2939, 0.3123, 0.1063], ["Mo", 0.7947, 0.9787, 0.0509], ["S", 0.461, 0.6453, 0.9941], ["S", 0.4597, 0.6439, 0.1055], ["Mo", 0.6279, 0.1464, 0.0503], ["S", 0.2945, 0.8123, 0.9942], ["S", 0.2941, 0.8118, 0.1059], ["Mo", 0.7945, 0.4792, 0.05], ["S", 0.4614, 0.1463, 0.9945], ["S", 0.4611, 0.1457, 0.1062], ["Mo", 0.9612, 0.8122, 0.0501], ["S", 0.6272, 0.4787, 0.9943], ["S", 0.6284, 0.4793, 0.1061], ["Mo", 0.9609, 0.312, 0.0503], ["S", 0.6283, 0.9791, 0.9947], ["S", 0.627, 0.9791, 0.1058], ["O", 0.4517, 0.465, 0.7622], ["Si", 0.5523, 0.873, 0.3392], ["O", 0.3467, 0.2255, 0.4625], ["O", 0.9613, 0.8454, 0.4278], ["O", 0.6983, 0.7264, 0.2692], ["Si", 0.7913, 0.7551, 0.4423], ["Si", 0.5712, 0.9896, 0.7836], ["O", 0.5712, 0.8939, 0.5323], ["O", 0.2866, 0.4824, 0.2724], ["O", 0.8813, 0.1925, 0.5086], ["O", 0.8455, 0.0022, 0.2399], ["Si", 0.136, 0.238, 0.8536], ["O", 0.239, 0.597, 0.4096], ["O", 0.4304, 0.2124, 0.3765], ["N", 0.3031, 0.3117, 0.8387], ["Si", 0.5565, 0.336, 0.3452], ["N", 0.7875, 0.0842, 0.6725], ["O", 0.6033, 0.0559, 0.6053], ["Si", 0.3775, 0.8712, 0.6947], ["O", 0.4336, 0.5098, 0.4058], ["O", 0.3632, 0.9425, 0.5605], ["O", 0.1029, 0.782, 0.6132], ["O", 0.1045, 0.5185, 0.3243], ["Si", 0.5555, 0.6032, 0.3679], ["O", 0.1619, 0.3239, 0.3476], ["O", 0.9606, 0.4586, 0.4032], ["O", 0.8073, 0.2309, 0.35], ["N", 0.4252, 0.9063, 0.3533], ["Si", 0.1402, 0.4027, 0.3012], ["O", 0.6039, 0.8075, 0.1996], ["O", 0.5573, 0.5837, 0.8419], ["Si", 0.9726, 0.6239, 0.6057], ["Si", 0.853, 0.9857, 0.7984], ["Si", 0.6704, 0.417, 0.6515], ["Si", 0.8068, 0.3406, 0.3891], ["O", 0.5416, 0.3915, 0.6143], ["O", 0.2416, 0.8161, 0.7299], ["Si", 0.0869, 0.0933, 0.7591], ["O", 0.1874, 0.0267, 0.7498], ["O", 0.0752, 0.3479, 0.8515], ["O", 0.9906, 0.0957, 0.5804], ["O", 0.0215, 0.0302, 0.6601], ["O", 0.2915, 0.5044, 0.6998], ["Si", 0.9687, 0.6463, 0.8186], ["Si", 0.2795, 0.2981, 0.4959], ["O", 0.4391, 0.6702, 0.4751], ["O", 0.1502, 0.2361, 0.727], ["O", 0.4676, 0.853, 0.8159], ["O", 0.0965, 0.7195, 0.3794], ["O", 0.618, 0.1482, 0.5173], ["Si", 0.3973, 0.3924, 0.6001], ["O", 0.3077, 0.5569, 0.8136], ["O", 0.6988, 0.2909, 0.2109], ["Si", 0.7156, 0.6757, 0.8217], ["O", 0.0141, 0.2781, 0.2693], ["O", 0.3925, 0.7519, 0.6641], ["Si", 0.5333, 0.0092, 0.5545], ["O", 0.0547, 0.5385, 0.6118], ["Si", 0.0871, 0.805, 0.4264], ["O", 0.2012, 0.0343, 0.5925], ["N", 0.5617, 0.4904, 0.3283], ["O", 0.0527, 0.3417, 0.6644], ["Si", 0.0712, 0.1611, 0.3643], ["O", 0.0801, 0.4185, 0.7591], ["N", 0.0256, 0.1015, 0.8144], ["O", 0.679, 0.2753, 0.6588], ["O", 0.6308, 0.4561, 0.7019], ["Si", 0.337, 0.5485, 0.4385], ["N", 0.0639, 0.5803, 0.8295], ["Si", 0.4144, 0.6166, 0.667], ["O", 0.1243, 0.1269, 0.2353], ["O", 0.5677, 0.1257, 0.803], ["O", 0.5114, 0.7107, 0.3464], ["Si", 0.3929, 0.9168, 0.4083], ["Si", 0.8899, 0.0292, 0.6884], ["O", 0.0412, 0.6862, 0.469], ["O", 0.7776, 0.52, 0.2736], ["O", 0.7581, 0.2081, 0.4326], ["Si", 0.0153, 0.2071, 0.539], ["Si", 0.3992, 0.47, 0.8174], ["Si", 0.6558, 0.3672, 0.2501], ["O", 0.8272, 0.4115, 0.491], ["O", 0.2465, 0.4093, 0.4686], ["O", 0.347, 0.9593, 0.6535], ["Si", 0.0179, 0.3787, 0.6127], ["O", 0.2508, 0.2676, 0.6233], ["Si", 0.2544, 0.9251, 0.6054], ["Si", 0.5876, 0.5563, 0.7303], ["O", 0.4986, 0.9143, 0.4482], ["Si", 0.9925, 0.1188, 0.2632], ["O", 0.8263, 0.5502, 0.6359], ["O", 0.6934, 0.3861, 0.3815], ["Si", 0.8915, 0.5841, 0.4967], ["O", 0.9503, 0.1407, 0.4028], ["O", 0.5637, 0.4428, 0.2333], ["N", 0.2635, 0.953, 0.4265], ["O", 0.0198, 0.7731, 0.7809], ["O", 0.5161, 0.9575, 0.7273], ["O", 0.7139, 0.8385, 0.4662], ["O", 0.9942, 0.066, 0.3179], ["O", 0.6138, 0.9137, 0.2856], ["Si", 0.5626, 0.8299, 0.4801], ["Si", 0.7995, 0.1159, 0.3888], ["Si", 0.119, 0.1088, 0.6146], ["O", 0.1646, 0.1107, 0.3913], ["O", 0.3782, 0.3681, 0.5418], ["Si", 0.6922, 0.8633, 0.248], ["Si", 0.1846, 0.8862, 0.7691], ["Si", 0.652, 0.5638, 0.2748], ["O", 0.9177, 0.619, 0.5516], ["O", 0.5776, 0.2666, 0.2969], ["O", 0.8536, 0.275, 0.6002], ["Si", 0.7316, 0.1684, 0.6387], ["O", 0.5621, 0.6541, 0.6919], ["O", 0.785, 0.8429, 0.8308], ["Si", 0.7722, 0.2441, 0.4948], ["Si", 0.1314, 0.4797, 0.8148], ["O", 0.7327, 0.0278, 0.7907], ["Si", 0.1057, 0.5764, 0.3775], ["O", 0.6901, 0.96, 0.376], ["O", 0.1181, 0.1794, 0.5049], ["O", 0.8246, 0.6234, 0.842], ["O", 0.095, 0.3599, 0.5651], ["N", 0.9111, 0.9761, 0.7413], ["O", 0.7173, 0.6579, 0.7641], ["O", 0.0963, 0.1671, 0.9074], ["O", 0.4089, 0.5414, 0.6153], ["O", 0.2739, 0.93, 0.8181], ["Si", 0.3046, 0.1287, 0.4151], ["Si", 0.1423, 0.3758, 0.7146], ["O", 0.7797, 0.6288, 0.4764], ["O", 0.7083, 0.6901, 0.3933], ["H", 0.1463, 0.1611, 0.203], ["H", 0.2916, 0.5191, 0.2409], ["H", 0.6752, 0.1949, 0.215], ["H", 0.6091, 0.8713, 0.1747], ["H", 0.4774, 0.1167, 0.8096], ["H", 0.4243, 0.7524, 0.8097], ["H", 0.1463, 0.1181, 0.9144], ["H", 0.3254, 0.8814, 0.8259]]}, "definitions": "The barrier for holes is the channel's valence edge less the insulator's, and that for electrons is the insulator's conduction edge less the channel's. By our own rule, the glass's valence edge passes over one filled level for every 20 anions, which in oxides usually puts it 0.2 to 0.7 eV under the highest, and with nitrogen can put it further. Its conduction edge passes over up to as many empty levels that are spread over fewer than ten atoms.", "run_times": ["r²SCAN and HSE06 on the channel in our DFT code, 2 runs (3 to 12 atoms): 8 to 30 s each on 16 vCPUs (AMD EPYC, Intel Xeon).", "melt, quench and vibrations of the glass with PET-MAD, 6 runs (119 atoms): 1,652 to 2,579 s each on 4 vCPUs (AMD EPYC).", "r²SCAN relaxation of the glass in our DFT code, 6 runs (119 atoms): 101 to 241 s each on 16 vCPUs (AMD EPYC, Intel Xeon).", "levels of the glass in our DFT code, once with HSE06 and twice with dielectric-dependent PBE0, 6 runs (119 atoms): 208 to 285 s each on 16 vCPUs (AMD EPYC).", "melt and quench of the film with PET-MAD, 16 runs (140 atoms): 854 to 2,602 s each on 4 vCPUs (AMD EPYC, Intel Xeon).", "relaxation of the sheet on the film with PET-MAD and D3, 16 runs (176 atoms): 262 to 558 s each on 4 vCPUs (Intel Xeon).", "r²SCAN+rVV10 relaxation of the stack in our DFT code, 16 runs (176 atoms): 67 to 221 s each on 16 vCPUs (AMD EPYC, Intel Xeon)."]}